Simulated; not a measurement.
{"formula": "NiAsSe", "space_group": "P2_13", "property": "phonon-limited electrical resistivity", "method": {"name": "Harmonic phonons and their coupling to the electrons by linear response in r²SCAN, without spin–orbit coupling, and then the Boltzmann equation, whose result our own script scales to the converged plasma energy", "program": "dft", "known_error": "In our tests it gave 0.35 to 1.6 times the measured resistivities of 37 compounds, and typically 0.85 times."}, "notes": ["The mesh of phonons stands for a supercell 12 Å wide. The electrons' smearing of 0.4 eV, with which the phonons were calculated, can hide a weak charge-density wave. For the sums over the Fermi surface, the phonons and their coupling were interpolated onto a much denser mesh.", "The wire is a square one along an edge of the cubic cell, whose walls scatter every electron diffusely. Wires in other directions may differ: in our two tests on cubic metals, they gave up to 7% more in NiAl, and about twice as much in ReO₃.", "In our tests on 20 superconductors, λ in r²SCAN was typically 1.5 times the value inferred from experiment."], "caution": "Some of these results are doubtful; see the notes after them.", "structure": {"cell": {"a": 5.843}, "sites": [["Ni", "4a", 0.0041, 0.0041, 0.0041], ["As", "4a", 0.6218, 0.6218, 0.6218], ["Se", "4a", 0.3795, 0.3795, 0.3795]], "relaxed_in": "r²SCAN", "starting_structure": "a measured one from the Crystallography Open Database"}, "values": {"resistivity_300K_microohm_cm": 23, "resistivity_rise_300K_percent_per_K": 0.37, "resistivity_77K_microohm_cm": 3.1, "resistivity_of_8nm_wire_along_best_of_three_axes_300K_microohm_cm": 49, "current_weighted_mean_free_path_300K_nm": 8.1, "drude_lifetime_300K_fs": 17, "electronic_thermal_conductivity_by_wiedemann_franz_300K_W_per_m_K": 32, "plasma_energy_eV": 3.6, "root_mean_square_fermi_speed_1e6_m_per_s": 0.4, "states_of_both_spins_at_fermi_level_per_eV_per_atom": 0.52, "electron_phonon_coupling_lambda": 0.26, "transport_electron_phonon_coupling": 0.26, "phonon_energy_below_which_half_of_the_transport_coupling_lies_meV": 19, "phonon_energy_below_which_half_of_the_resistivity_at_77K_lies_meV": 16}, "ground_state": {"method": "r²SCAN", "program": "dft", "energy_above_hull_meV_per_atom": 0, "magnetic_order": "none"}, "notes_on_the_results": {"notes": ["In μΩ cm, the resistivity is 1207 times the transport coupling, λ_tr, over the square of the plasma energy in eV, times 0.95 for how fully 300 K excites the phonons, and times 0.98 for the rest: the current favours the states that scatter least, and the bands change within kT of the Fermi level. The rise with temperature and the value at 77 K are by Ziman's formula, which at 77 K lay 10 to 80% above the full Boltzmann equation in our tests.", "The mean free path isn't scaled to the converged plasma energy, and its convergence with the mesh for the Fermi surface wasn't checked. With an eighth of the points on the mesh for the Fermi surface, the resistivity comes out within 1%, and the wire's differs by 1%. The full mesh's density of states is within 3% of the converged one. The phonons' own mesh wasn't refined."]}, "run_times": {"this_property": ["r²SCAN single point, 2 runs (12 atoms): 10 s (54 k-points) and 30 s (432 k-points) on 4 vCPUs (AMD EPYC).", "r²SCAN relaxation (12 atoms, 250 k-points, 2 steps): 10 s on 16 vCPUs (AMD EPYC).", "r²SCAN DFPT electron–phonon coupling with its ground state, Boltzmann resistivity and Eliashberg equations (12 atoms, 6×6×6 k-mesh, 2×2×2 q-mesh, 14×14×14 fine k- and q-mesh): 45 min on 60 vCPUs (AMD EPYC).", "Together these used 46 vCPU-hours."]}}